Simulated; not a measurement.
{"formula": "CdSb2O4", "space_group": "C2/m", "property": "relaxed structure and formation energy", "method": {"name": "r²SCAN+rVV10", "program": "our DFT code", "known_error": "On layered crystals in our tests, it missed measured formation enthalpies by 0.08 eV per atom and volumes by 1.9% on average. Its competing phases and elements may have used any of our builds. Put on one zero, their energies agreed within 0.13 meV per atom in nine of ten, but about one magnetic run in fifty ended in another state."}, "notes": ["The values with spin–orbit coupling rest on a further run, with no atom moved. All the others leave it out. In our tests on six compounds, our DFT code and VASP differed by 0.01 eV per atom on average in the coupling's effect on the formation energy.", "The hull is built from a list of measured and predicted phases of these elements, in the same method. Most of those were relaxed by a learned potential and then loosely by DFT, which in a few left the potential's cell as it was.", "A label such as Sb1 counts that element's sites, in the structure's order.", "The formation energy is relative to hcp Cd, rhombohedral Sb and O₂ molecules.", "The gap in r²SCAN+rVV10 is typically 20 to 30% too narrow, by our tests."], "structure": {"cell": {"a": 19.068, "b": 4.075, "c": 5.83, "beta": 100.36}, "sites": [["Cd", "4i", 0.2464, 0, 0.2493], ["Sb", "4i", 0.0933, 0, 0.8341], ["Sb", "4i", 0.4096, 0, 0.7044], ["O", "4i", 0.0949, 0, 0.1844], ["O", "4i", 0.1959, 0, 0.8716], ["O", "4i", 0.3072, 0, 0.6102], ["O", "4i", 0.4103, 0, 0.0536]], "relaxed_in": "r²SCAN+rVV10", "before_relaxation": {"source": "a guess, made by putting other elements into another crystal's structure, and relaxing or resizing it with learned potentials", "space_group": "C2/m", "cell": {"a": 19.552, "b": 4.063, "c": 5.885, "beta": 97.33}, "sites": [["Cd", "4i", 0.2472, 0, 0.2506], ["Sb", "4i", 0.0982, 0, 0.8624], ["Sb", "4i", 0.4058, 0, 0.6803], ["O", "4i", 0.0984, 0, 0.2089], ["O", "4i", 0.1978, 0, 0.8845], ["O", "4i", 0.3064, 0, 0.5994], ["O", "4i", 0.4047, 0, 0.0261]]}}, "values": {"formation_energy_eV_per_atom": -1.422, "energy_above_hull_meV_per_atom": 17, "cohesive_energy_eV_per_atom": 4.04, "band_gap_eV": 2.78, "gap_is_direct": false, "least_direct_gap_eV": 2.81, "density_g_per_cm3": 6.26, "volume_Å3_per_atom": 15.91, "magnetic_order": "none", "formation_energy_with_spin_orbit_eV_per_atom": -1.411, "band_gap_with_spin_orbit_eV": 2.76, "least_direct_gap_with_spin_orbit_eV": 2.8, "dimensions_of_bonding": 2, "is_polar": false, "nearest_neighbours_Å": {"Sb–O": 1.93, "Cd–O": 2.21}, "neighbours": {"Cd": "7 O (6 at 2.21 to 2.48 and 1 at 2.84 Å)", "Sb1 and Sb2": "4 O at 1.93 to 2.14 Å [SbO₄, all to one side, with angles of 72 to 144°]", "O1": "3 Sb (1 at 2.04 and 2 at 2.14 Å) and 1 Cd at 2.84 Å", "O2": "1 Sb at 1.93 Å and 3 Cd (1 at 2.24 and 2 at 2.48 Å)", "O3": "1 Sb at 1.93 Å and 3 Cd (1 at 2.21 and 2 at 2.48 Å)", "O4": "3 Sb (1 at 2.03 and 2 at 2.14 Å)"}, "shortest_distances_of_other_pairs_Å": {"Sb–Sb": 3.38, "Cd–Sb": 3.44, "Cd–Cd": 3.55}, "lowest_mixture_of_other_formulas": [{"formula": "Cd2Sb2O7", "space_group": "Fd-3m", "share_of_atoms": 0.786, "formation_energy_eV_per_atom": -1.612, "structure_is_from": "the Materials Project"}, {"formula": "Sb2O3", "space_group": "Pccn", "share_of_atoms": 0.119, "formation_energy_eV_per_atom": -1.449, "structure_is_from": "the Materials Project"}, {"formula": "Sb", "share_of_atoms": 0.095}], "energy_above_that_mixture_meV_per_atom": 17}, "notes_on_the_results": {"notes": ["DFT reaches this structure both by itself and after a learned potential has taken the relaxation's first steps. No distortion of lower symmetry was looked for, except any that an order of spins or orbitals brings, so the crystal may be unstable against one.", "Through its 7 O, Cd shares edges with 6 Cd and 3 Sb, and corners with 3 Sb. Through its 4 O, Sb1 shares edges with 1 Cd and 2 Sb, and corners with 2 Cd and 2 Sb (Sb–O–Sb 144°). Through its 4 O, Sb2 shares edges with 2 Cd and 2 Sb, and corners with 1 Cd and 2 Sb (Sb–O–Sb 144°).", "The strongest bonds, judged by their lengths, form layers, and the shortest contact between those is Sb–O at 3.47 Å.", "The Sb₂O₃ in the mixture lies 4 meV per atom below its usual form, which is in space group Fd-3m (COD 9007609).", "An estimate puts this formula's other structure higher. It rests on a stored DFT result in our DFT code's r²SCAN, shifted by a fit to the scale of our DFT code's r²SCAN+rVV10. Only the shift depends on a structure that a learned potential relaxed.", "No moments survive from a start with parallel spins.", "The band gap is indirect, from the zone-boundary point k = (1, 0, 0) to Γ. The least direct gap lies at Γ. Here k is in the reciprocal axes of the conventional cell."]}, "run_times": {"relaxation_and_ground_state": ["The learned potential PET-MAD, first guess at the structure, which DFT may not use (14 atoms): 11 s on 4 vCPUs (AMD EPYC).", "Our DFT code, r²SCAN+rVV10 single point, 3 runs (14 atoms): from 5 s (30 k-points) to 11 s (48 k-points, spin-polarised) on 4 vCPUs (AMD EPYC), summing to 26 s.", "Our DFT code, r²SCAN+rVV10 relaxation, 3 runs (14 atoms): from 4 s (30 k-points, 5 steps) to 7 s (48 k-points, 9 steps) on 16 vCPUs (AMD EPYC), summing to 17 s.", "Our DFT code, r²SCAN+rVV10 relaxation (14 atoms, 25 k-points, 6 steps): 10 s on 4 vCPUs (AMD EPYC).", "Our DFT code, r²SCAN+rVV10 single point with band energies (14 atoms, 48 k-points, bands at 88 k-points): 5 s on 16 vCPUs (AMD EPYC).", "Our DFT code, r²SCAN+rVV10 single point with band energies (14 atoms, 48 k-points, bands at 18 k-points): 7 s on 4 vCPUs (AMD EPYC).", "Our DFT code, r²SCAN+rVV10+SOC single point with band energies (14 atoms, 30 k-points, bands at 11 k-points): 6 s on 16 vCPUs (AMD EPYC).", "Together these used 11 vCPU-minutes."]}}